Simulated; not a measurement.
{"film": "Cu", "face": "Cu(111)", "precursor": "[CuCl]3", "co_reactants": ["CH3CH2OH"], "about": "A calculated cycle of thermal atomic layer deposition (ALD), in growth on one face of the film itself, so it says nothing of nucleation on another material. Its values are calculated, and use a measurement only where they say so. The precursor and the process may never have been tried, and volatility wasn't calculated. * marks an adsorbed species, (g) a gas and (s) a solid. Formulas show which atoms are joined, and no multiple bonds.", "caveat": "In rev-vdW-DF2's tests of this slab with Cl, CO and an adatom, a finer k-mesh than the energies' moved an energy of adsorption by up to 0.02 eV (1.4%), a wider cell (where the site was the same) by 0.03 eV (2.2%), and more held layers by 0.04 eV (3.0%), where the percentages are of those energies' mean size.", "series": ["Thermal ALD on Cu(111) with CH3CH2OH, in which the metal's precursor changes", "Thermal ALD on Cu(111) from [CuCl]3, in which the co-reactant changes", "Thermal ALD from [CuCl]3 and CH3CH2OH, in which the film or its face changes"], "conditions": "[CuCl]3 at 10 Pa for 2 s, then CH3CH2OH at 100 Pa for 10 s, each followed by 5 s in vacuum. Single CuCl units are in equilibrium with larger molecules, which are taken to land as such units with no barrier.", "method": {"slab": "The slab was cut from the crystal at rev-vdW-DF2's lattice (a = 3.608 Å), and is 6.2 Å thick, with its lowest 50% of atoms held.", "dft": "Plane-wave PAW DFT in our DFT code. Each adsorbed fragment and each step was calculated alone on a slab about 11 to 14 Å wide. Learned potentials proposed poses and paths, and rev-vdW-DF2 gave the structures and the adsorbates' harmonic vibrations. r²SCAN+rVV10, optB88-vdW and RPBE are single points on those. optB88-vdW is close kin to rev-vdW-DF2, so their agreement shows little. RPBE has no dispersion, and can leave a molecule unbound on those structures, which acts as a false barrier to its landing, so its kinetics means little for bulky precursors.", "network": "The steps were listed by rule: the loss of each ligand, the scissions of small fragments, chosen transfers of H and of ligands, and the ways to volatile products. A step outside that list may be faster. A metal complex or silane that any of our cycles doses is taken only in the pose in which it lands, even where a step makes it on the face. Some have a form that is lower by 0.2 to about 2 eV, so such a step can be far too slow. A larger ligand breaks down only by the one or two routes that a rough search with the learned potential PET-MAD found easiest, and takes H in one order. That choice matters: for one Ru precursor, adding other cycles' carbon fragments cut the growth 7 to 600 times, and the precursor's own deposition thousands of times.", "rates": "Harmonic transition-state theory, on the adsorbates' own modes less a saddle's lowest, with those under 50 cm⁻¹ raised to that, and ideal gases with their full entropy. There's no tunnelling, and equivalent paths count once. Diffusion and a molecule's landing in its adsorbed state are assumed to have no barrier. An atom joins or leaves a solid, with no barrier, as a bare adatom. On a flat face a lone one usually lies well above the solid, so the last ligand may leave more easily at a real step or island. A metal atom can also do so with one of the face's O, as at a kink, and in a further run with one halogen. Either can give etching, which may or may not be real. Where DFT's layers of a compound film's own elements, or of Al or Zn, gather into islands, atoms also pass straight between those and the solids, which can speed etching as well as growth, though a step's values are a lone adatom's. Other atoms first have to leave theirs.", "simulation": "Our own mean-field rate equations, with 15 sites a nm² and nothing fitted to measurements, ran from the clean face for up to 100 cycles. Residues can go on building up for thousands, so even a growth that isn't marked as still changing may later fall, or stop. By-products never return, one with a metal, Si or B but no C or H leaves no faster than its vapour pressure in that functional allows (where it isn't also a reactant, and the calculated solids and 100 Pa of O2 can make it up; RPBE's is often many powers of ten above the others', and can give false etching), and the face keeps its structure. In a cycle, residues stay on top and block the face, and a solid that their chemical potentials favour is only noted. The precursor was also run by itself, on the steps that all its cycles on this face share, and once more with its metal's carbides, nitrides, oxides and phosphides free to grow and one atomic layer of the film within reach. Any carbon of its own can also become graphite, with no barrier, in a third such run, and in no other. In those three its own O, and its N except on a nitride, are crowded as its other fragments are. No other solid has a surface of its own, so the model can miss the growth of an oxide that ends a real window. The cycles ended sooner only where they repeated exactly, or were very slow to integrate. Any others are marked as still changing if their deposit varied by over 5% plus 0.005 atoms a nm² in the last 30, unless they swing. A swing's mean can depend on the time steps. Bare foreign adatoms that are under 1e-20 a site name no solid, unless the face also holds islands of them, or bare carbon chains.", "crowding": "A fragment's binding weakens as in DFT's layers of it, or of one with the same two or more atoms other than H, and steeply beyond the densest, which a small cell can make too sharp for a large ligand. Any other, and NH3, is raised by the layer's spreading pressure times its van der Waals footprint, and if it's volatile by at most its binding. Any attraction in DFT's layers is left out, unless single atoms gather into islands. A gas with a calculated vapour pressure counts as volatile above 1e-4 Pa, a sharp switch that can itself start or stop the growth. Only this cycle's own layers lend their curves, so another cycle on this face may crowd the same fragment differently. A molecule that may lie on top of the layer takes almost no room, so one that evaporates slowly can pile up past a layer. A metal complex's saddle is raised as its reactants are, and any other by the mean of its two sides. There are no hydrogen bonds between unlike species, so NH3 and H2O are hindered too much. In 5678 of our rev-vdW-DF2 calculations of a fragment or a saddle in a layer of another, made after this rule was chosen, the mean rise was 0.52 eV, and 0.80 eV by this rule, whose mean error was 0.50 eV (77% of the rises' mean size). 40% of those layers were of O, CO, Cl or F, and 75% on pure metals. A full layer can jam, since a step's products need their whole size in it, which can give a false lack of growth. Growth can be very sensitive to those sizes: making one residue 7% smaller cut one cycle's a hundredfold, and giving fragments that differ only in H their own sizes, in place of one, moved some onsets by over 200 K, in several functionals alike. The model also assumes that H crowds only H, that bare metal atoms crowd only each other, that a co-reactant's own O, N, halogen, Si, B, Al or Zn species crowd only each other (but for O beside a halide or oxide precursor), and that all the rest crowd each other. In DFT's layers those groups do crowd each other. The assumption stands in for a real layer's defects and for reactions on top of it, so the groups' amounts can add up to more than a real face holds. One further run has a single group. Where a layer was calculated in two cells, and its lone fragment binds more strongly in the wider one than in the narrower, that gain is left out, as is any smaller repulsion."}, "checks_against_measurements": ["This model missed our pass mark against published processes (70% of each outcome right, and temperatures within 50 K, better than guessing their median and 75% in order). So did an earlier version, whose cases guided its changes. It ran at its own doses, on flat faces, and is fitted to no case, but wasn't built blind to any. Growth counted, self-limited or not, at any temperature that the paper tried, unless one foreign solid stayed favoured. The figures are rev-vdW-DF2's. Its new cases are too few for a pass. Of 6 processes that grew the metal, it grew it in 3, but all of those are just old cases with one more dose. In 6 that grew an oxide or a nitride, it grew no metal, but nothing else either. For 7 precursors, its temperatures of decomposition were a mean 219 K from the published ones (42% of the absolute temperature; +162 K with its sign), or 120 K (23%; +40 K) if their carbon can become graphite, against 85 K for guessing their median. Many of the published ones are only upper bounds, and one is disputed. On the old cases, which are no test of the changes, it grew the metal in 19 of the 24 that did (RPBE in 4, and rev-vdW-DF2 in 2 if every adsorbate crowds every other), and wrongly in 3 of the 11 that didn't. It was off by 78 K (16%; +58 K) in 18 lowest reported temperatures of growth, against 47 K for guessing, and by 267 K (50%; +255 K) in 8 of decomposition, or 126 K (24%; +37 K) with graphite, against 86 K. Temperatures outside 50 to 650 °C count as those ends, and without graphite 9 of the 15 precursors didn't decompose below 650 °C. Most of the processes that grew the metal burn the ligands of Ru, Rh or Ir, and none confirms the model's growth from a chloride, or of a silicide or an aluminide.", "The model also missed our pass mark on published processes for Co, Cu, Ni, Pt, W and four nitrides, with no silicide or aluminide among them. They were listed beforehand, but the model was then changed after runs on closely related cycles, and a few weren't calculated. In rev-vdW-DF2 it grew the metal in 13 of 15 that did (7 if every adsorbate crowds every other, and 4 in RPBE), though two of those were only a Cu precursor's own decomposition. The count stayed at 13 until more of nitrogen's steps were added, which made it 14, but that came after these results had been seen, so the gain is no test. It grew the metal in just 2 of 12 more that had been set aside as poorer tests. It grew a conducting nitride in 2 of 10 that did, and only from 450 °C. Of 28 that gave an oxide, another nitride or nothing, it wrongly grew the conductor in 11 (4 with that crowding), and nothing in 14. With O₂ or O₃ as the only co-reactant, all 12 processes of Co, Cu, Ni and W really gave oxides, but it gave the metal in 7. It was off by a mean 122 K (23% of the absolute temperature; +89 K with its sign) in 11 lowest reported temperatures of growth, most of all on the nitrides, against 79 K for guessing their median. In 11 temperatures of decomposition, many only bounds and none on Cu or Ni, it was off by 264 K (51%; +264 K), or 135 K (26%; +84 K) with graphite, against 66 K. Those figures count as 650 °C the 2 that didn't grow below that, and the 7 that didn't decompose (1 with graphite).", "Against the tabulated enthalpies of 26 whole reactions of 12 precursors (halides, carbonyls and RuO₄), for each molecule of precursor, the mean absolute error was 1.57 eV (47% of the mean size) in rev-vdW-DF2, 1.59 (47%) in r²SCAN+rVV10, 1.94 (57%) in optB88-vdW and 1.76 (52%) in RPBE. Every one was too far uphill in every method, so the methods' spread doesn't show this error. VASP repeated three of them in all but RPBE, and was a further 0.05 to 0.36 eV uphill (2% to 13% of the error). In rev-vdW-DF2, 93 differences between them of over 0.3 eV (5.1 on average) were 15% off, and 95% had the right sign. So rev-vdW-DF2 missed our pass mark (0.5 eV and 15%). For 3 that burn two precursors' ligands, the mean absolute error was 5.53 eV (8.9% of the mean size) in rev-vdW-DF2, 4.46 (7.1%) in r²SCAN+rVV10, 5.67 (9.1%) in optB88-vdW and 4.88 (7.8%) in RPBE. So rev-vdW-DF2 missed our pass mark (the same).", "Against 15 barriers of small molecules on Ru, Rh, Ir and NiAl, derived from measurements (three are those of functionals that match molecular beams, one of them RPBE), the mean absolute error was 0.41 eV (46% of the mean size) in rev-vdW-DF2, 0.50 (55%) in r²SCAN+rVV10, 0.35 (39%) in optB88-vdW and 0.16 (18%) in RPBE. On average rev-vdW-DF2 put the 7 from the gas 0.56 eV (77%) too low, the 5 splittings on the surface 0.29 eV (31%) too low and the 3 recombinations 0.28 eV (22%) too high. In rev-vdW-DF2, 29 differences between them of over 0.2 eV (0.87 on average) were 58% off, and 86% had the right sign. So rev-vdW-DF2 missed our pass mark (0.2 eV and 25%, with differences under 50% off and 85% right in sign). RPBE met it. Trends between faces are barely tested. No measured case had a halogen, a precursor or a large ligand, or was on Mo or a silicide.", "Against 9 binding energies of H, O and small molecules on Ru, Rh and Ir, derived from measurements, the mean absolute error was 0.33 eV (29% of the mean size) in rev-vdW-DF2, 0.49 (43%) in r²SCAN+rVV10, 0.33 (29%) in optB88-vdW and 0.29 (25%) in RPBE. In rev-vdW-DF2, all of them were too strong. RPBE's error is mostly that of NH₃ and two alkanes, which it binds too weakly or not at all. In rev-vdW-DF2, 7 differences between them of over 0.2 eV (0.61 on average) were 25% off, and 100% had the right sign. So rev-vdW-DF2 missed our pass mark (0.2 eV and 25%, with differences under 50% off and 85% right in sign). Trends between faces are barely tested. No measured case had a halogen, a precursor or a large ligand, or was on Mo or a compound."], "this_network": {"fragments": 49, "steps": {"with a saddle": 77, "with an estimated top": 2, "dropped, since a fragment of theirs falls apart by itself": 1}, "layers": 11}, "how_steps_are_given": "Each functional's list is the reaction energy and the barrier (electronic, in eV), and log10 of the rate constant per second at 200, 300 and 400 °C. All are for the bare face, and count from reactants that lie apart, so crowding changes them. A rate is the constant times each reactant's coverage, and a landing's is for one site at its dose's pressure. The bonds and the prefactor are rev-vdW-DF2's, and the prefactor goes with the electronic barrier at 300 °C. The lists of fastest steps rank only scissions, chosen transfers and desorption, and not additions or most other reverse steps, which may be faster.", "cycle": {"simulation": "rev-vdW-DF2's at 400 °C", "outcome": "no growth of Cu", "route": "A closed route for one unit of film, which doesn't run at any useful rate. It's pieced together from the commonest steps in any of that simulation's cycles, with a preference for taking up a co-reactant and for ordinary by-products.", "net": {"reaction": "1/3 [CuCl]3(g) + 1/2 CH3CH2OH(g) → Cu(s) + 1/2 CH3CHO(g) + HCl(g)", "electronic energy, and free energy at 200, 300 and 400 °C with each gas at 1 bar, in eV": {"rev-vdW-DF2": [0.21, -0.31, -0.39, -0.48], "r²SCAN+rVV10": [0.17, -0.34, -0.42, -0.51], "optB88-vdW": [0.25, -0.27, -0.35, -0.43], "RPBE": [0.38, -0.14, -0.22, -0.3]}, "agreement": "The functionals agree on the sign at 300 °C, where they differ by up to 0.20 eV, or 58% of its mean size.", "by_other_methods": {"about": "Enthalpy at 298 K, partly from measurement. The gases and the solid's free atoms are in each method, in Gaussians, with rev-vdW-DF2's vibrations. The atoms condense by their elements' measured enthalpies of sublimation (CRC Handbook, 2000), and a compound forms from its elements in rev-vdW-DF2. It has no spin–orbit coupling, whose lowering of a heavy atom would put deposition further downhill. No rate or simulation uses it. Against the tabulated enthalpies of 12 reductions of gaseous halides and oxides by H₂, the mean absolute error was 0.46 eV (20% of the mean size) in ωB97M-V, 0.55 (23%) in ωB97M(2) and 0.35 (15%) in CCSD(T). So ωB97M-V missed our pass mark (0.5 eV and 15%). On the 26 reactions by which the slabs' methods were checked, the mean absolute error was 0.72 eV (21% of the mean size) in ωB97M-V, 0.85 (25%) in ωB97M(2) and 0.32 (9.4%) in CCSD(T). On the 3 that burn ligands, the mean absolute error was 1.68 eV (2.7% of the mean size) in ωB97M-V, 1.68 (2.7%) in ωB97M(2) and 0.32 (2.1%) in CCSD(T) (on the 1 that gave a value). No scored case had Rh or Ir.", "enthalpy_at_25_°C_eV": {"CCSD(T)": 0.47, "ωB97M-V": 0.32, "ωB97M(2)": 0.48}}}, "doses": [{"dose": "[CuCl]3", "sum": "1/3 [CuCl]3(g) → Cu(s) + Cl*", "steps": [{"step": "[CuCl]3(g) → 3 CuCl*", "times": "1/3", "rev-vdW-DF2": [-1.77, 0.0, 2.9, 3.3, 3.4], "r²SCAN+rVV10": [-2.42, 0.0, 2.6, 3.0, 3.3], "optB88-vdW": [-1.87, 0.0, 2.8, 3.2, 3.4], "RPBE": [-0.22, 0.0, 2.0, 2.0, 2.0]}, {"step": "CuCl* → Cu* + Cl*", "rev-vdW-DF2": [0.05, 0.18, 10.5, 10.8, 11.1], "r²SCAN+rVV10": [0.04, 0.18, 10.4, 10.8, 11.0], "optB88-vdW": [0.07, 0.19, 10.4, 10.8, 11.0], "RPBE": [0.14, 0.25, 9.7, 10.2, 10.5], "bonds_at_the_saddle": "Cu–Cl 3.08 Å", "log10_prefactor": 12.4}, {"step": "Cu* → Cu(s)", "reaction_energy_eV": {"rev-vdW-DF2": -0.81, "r²SCAN+rVV10": -0.97, "optB88-vdW": -0.76, "RPBE": -0.7}}]}, {"dose": "CH3CH2OH", "sum": "1/2 CH3CH2OH(g) + Cl* → 1/2 CH3CHO(g) + HCl(g)", "steps": [{"step": "CH3CH2OH(g) → CH3CH2OH*", "times": "1/2", "rev-vdW-DF2": [-0.48, 0.0, 5.1, 5.0, 5.0], "r²SCAN+rVV10": [-0.66, 0.0, 5.1, 5.0, 5.0], "optB88-vdW": [-0.55, 0.0, 5.1, 5.0, 5.0], "RPBE": [0.17, 0.17, -0.2, 0.3, 0.7]}, {"step": "CH3CH2OH* + Cl* → CH3CH2O* + HCl*", "times": "1/2", "rev-vdW-DF2": [1.03, 1.09, 2.2, 4.1, 5.4], "r²SCAN+rVV10": [1.15, 1.19, 1.2, 3.2, 4.6], "optB88-vdW": [1.01, 1.05, 2.7, 4.5, 5.7], "RPBE": [0.95, 1.15, 1.6, 3.6, 5.0], "bonds_at_the_saddle": "O–H 2.18 Å, H–Cl 1.31 Å", "log10_prefactor": 13.7}, {"step": "CH3CH2O* → CH3CHO* + H*", "times": "1/2", "rev-vdW-DF2": [0.69, 1.17, 2.8, 4.7, 6.1], "r²SCAN+rVV10": [0.79, 1.22, 2.3, 4.3, 5.7], "optB88-vdW": [0.74, 1.22, 2.3, 4.3, 5.7], "RPBE": [0.38, 1.18, 2.8, 4.7, 6.1], "bonds_at_the_saddle": "C–H 1.73 Å", "log10_prefactor": 15.1}, {"step": "CH3CHO* → CH3CHO(g)", "times": "1/2", "rev-vdW-DF2": [0.36, 0.36, 12.5, 13.0, 13.1], "r²SCAN+rVV10": [0.53, 0.53, 10.7, 11.5, 12.0], "optB88-vdW": [0.41, 0.41, 12.0, 12.5, 12.9], "RPBE": [-0.14, 0.0, 13.0, 13.1, 13.1], "log10_prefactor": 16.1}, {"step": "Cl* + H* → HCl*", "times": "1/2", "rev-vdW-DF2": [1.12, 1.33, 0.5, 2.9, 4.6], "r²SCAN+rVV10": [1.51, 1.6, -2.3, 0.6, 2.6], "optB88-vdW": [1.08, 1.33, 0.6, 3.0, 4.6], "RPBE": [0.76, 1.2, 2.0, 4.1, 5.7], "bonds_at_the_saddle": "Cl–H 1.61 Å", "log10_prefactor": 14.7}, {"step": "HCl* → HCl(g)", "rev-vdW-DF2": [0.19, 0.19, 11.7, 11.9, 12.0], "r²SCAN+rVV10": [0.25, 0.25, 11.0, 11.4, 11.6], "optB88-vdW": [0.22, 0.22, 11.3, 11.6, 11.8], "RPBE": [-0.05, 0.0, 13.0, 13.1, 13.1], "log10_prefactor": 13.5}]}]}, "competing_reactions": {"fastest_steps_of_each_reactant_and_ligand": {"CuCl*": [{"step": "CuCl* → Cu* + Cl*", "values": "as above"}, {"step": "CuCl* + H* → Cu* + HCl*", "note": "Its top isn't a converged saddle, but is held where a learned potential's was.", "rev-vdW-DF2": [1.18, 1.18, 1.7, 4.0, 5.6], "r²SCAN+rVV10": [1.54, 1.54, -1.8, 1.1, 3.2], "optB88-vdW": [1.15, 1.16, 2.0, 4.2, 5.8], "RPBE": [0.9, 1.0, 3.7, 5.6, 7.0], "log10_prefactor": 14.4}, {"step": "CuCl* → CuCl(g)", "rev-vdW-DF2": [2.44, 2.44, -9.7, -5.3, -2.2], "r²SCAN+rVV10": [2.93, 2.93, -14.9, -9.6, -5.9], "optB88-vdW": [2.47, 2.47, -9.9, -5.5, -2.4], "RPBE": [1.69, 1.69, -1.7, 1.3, 3.4], "log10_prefactor": 16.2}], "CH3CH2OH*": [{"step": "CH3CH2OH* → CH3CH2OH(g)", "rev-vdW-DF2": [0.48, 0.48, 11.3, 12.0, 12.5], "r²SCAN+rVV10": [0.66, 0.66, 9.4, 10.5, 11.2], "optB88-vdW": [0.55, 0.55, 10.6, 11.4, 12.0], "RPBE": [-0.17, 0.0, 13.0, 13.1, 13.1], "log10_prefactor": 16.3}, {"step": "CH3CH2OH* → CH3CH2O* + H*", "rev-vdW-DF2": [-0.09, 1.12, 2.8, 4.6, 5.8], "r²SCAN+rVV10": [-0.35, 1.07, 3.4, 5.0, 6.2], "optB88-vdW": [-0.07, 1.16, 2.3, 4.2, 5.5], "RPBE": [0.19, 1.31, 0.8, 2.9, 4.4], "bonds_at_the_saddle": "O–H 1.41 Å", "log10_prefactor": 14.4}, {"step": "CH3CH2OH* + Cl* → CH3CH2O* + HCl*", "values": "as above"}]}, "the_precursor_alone": {"about": "One dose and purge of the precursor on the clean face at 400 °C, in rev-vdW-DF2's simulation.", "gases_given_off_less_taken_up_per_nm2": {"[CuCl]3(g)": -1.6, "[CuCl]4(g)": -0.59, "CuCl(g)": -0.21}, "left_on_each_nm2": {"Cl*": 7.4}, "one_of_its_routes": "[CuCl]3(g) → 3 Cu(s) + 3 Cl*", "steps": [{"step": "[CuCl]3(g) → 3 CuCl*", "values": "as above"}, {"step": "CuCl* → Cu* + Cl*", "times": "3", "values": "as above"}, {"step": "Cu* → Cu(s)", "times": "3", "values": "as above"}]}, "by_thermodynamics": {"about": "Each reactant's most favourable overall reaction by itself or with the film, whatever its rate, among the calculated solids and this network's gases, by rev-vdW-DF2's free energy at 300 °C.", "[CuCl]3": {"reaction": "[CuCl]4(g) → 4 CuCl(s)", "electronic energy, and free energy at 200, 300 and 400 °C with each gas at 1 bar, in eV": {"rev-vdW-DF2": [-1.08, -0.29, -0.14, 0.01], "r²SCAN+rVV10": [-1.72, -0.92, -0.77, -0.62], "optB88-vdW": [-1.43, -0.63, -0.48, -0.33], "RPBE": [1.23, 2.03, 2.17, 2.32]}, "agreement": "The functionals disagree on the sign at 300 °C, where they differ by up to 2.94 eV, or 330% of its mean size."}, "CH3CH2OH": {"reaction": "CH3CH2OH(g) → 1/2 CO2(g) + 3/2 CH4(g)", "electronic energy, and free energy at 200, 300 and 400 °C with each gas at 1 bar, in eV": {"rev-vdW-DF2": [-0.68, -1.36, -1.48, -1.6], "r²SCAN+rVV10": [-0.68, -1.36, -1.48, -1.6], "optB88-vdW": [-0.71, -1.4, -1.52, -1.63], "RPBE": [-0.92, -1.61, -1.72, -1.84]}, "agreement": "The functionals agree on the sign at 300 °C, where they differ by up to 0.24 eV, or 15% of its mean size."}}, "decomposition_in_the_gas": {"method": "Single points in Gaussian bases in our DFT code, on PBE0-D3(BJ) structures, for the single steps that a search with the learned potential OrbMol-v2 found likeliest. Saddles have transition-state theory's rates, and bonds that break without one a ceiling, from rejoining at every collision. The rates are for 10 Pa of the vapour in 100 Pa of N2, and are forward ones alone, so less is lost where the products rejoin. Surfaces, chains and routes of several steps aren't counted, and can be far faster. Against 5 measured rates of silanes' and aluminium alkyls' eliminations at high pressure, the rates were off by a mean factor of 18.1 in ωB97M-V, 19.8 in PBE0-D3(BJ) and 86.0 in r²SCAN-D4. As free-energy barriers, in ωB97M-V, 8 differences between them of over 0.2 eV (0.68 on average) were 29% off, and 100% had the right sign. So ωB97M-V missed our pass mark (tenfold, with differences under 50% off and 85% right in sign). No transition metal's rate was checked, nor the slowing at low pressure. These rates aren't in the simulation.", "[CuCl]3": {"fastest_at_400_°C": "CuCl → Cu + Cl", "doubts": ["These are the rates of the route through single CuCl alone, and neither the vapour's rate nor a ceiling on it: at 300 °C it's mostly oligomers, which may decompose far faster by themselves."], "log10 of the calculated channels' forward rate per second at 200, 300 and 400 °C": {"ωB97M-V": [-45.8, -35.2, -27.9], "PBE0-D3(BJ)": [-34.2, -27.0], "r²SCAN-D4": [-48.6, -37.5, -29.8], "ωB97M(2)": [-47.5, -36.6, -29.0]}, "notes_on_the_results": {"doubts": ["The splitting of Cu2Cl2 or Cu3Cl3 or Cu4Cl4 isn't counted as decomposition. In ωB97M-V, under 0.1% of the formula units in 10 Pa are single CuCl at 100 °C, and under 0.1% at 400 °C. The total lacks their reactions with each other, and the oligomers' own channels."]}}, "CH3CH2OH": {"fastest_at_400_°C": "CH3CH2OH → C2H4 + H2O", "log10 of the calculated channels' forward rate per second at 200, 300 and 400 °C": {"ωB97M-V": [-16.4, -11.2, -7.5], "PBE0-D3(BJ)": [-16.1, -10.9, -7.2], "r²SCAN-D4": [-14.7, -9.7, -6.2], "ωB97M(2)": [-16.9, -11.6, -7.8], "CCSD(T)": [-17.1, -11.8, -7.9]}}}}, "simulated_growth": {"about": "Simulated every 25 °C. Growth is the metal's atoms a nm² in the last cycle, and counts from 0.15. It's unlimited, as in chemical vapour deposition, if it's over 30 or if a dose of the precursor by itself still deposits over a quarter as much after 200 to 1,900 s of it, on the shared steps, which lack any traps or routes that this cycle's add. That deposit may then still be changing, by tenfold or more. What one reactant deposits otherwise is named at about that share, and etching is a net loss of the metal. Such rates assume an endless supply of gas. Self-limited growth needn't be saturated, since the cycle may clear the residues that stop a reactant by itself. A window is where growth is self-limited, the metal's share of the deposit is within 9 at.% of the film's, the precursor doesn't go on depositing with its residues, and no foreign solid is named. One is named only if it's favoured at the end of every dose (in unlimited growth, of the precursor's), among the elements and the incomplete set of compounds, nearly all binary, that were calculated. The face also has to hold over one atom a nm² of each of its foreign elements, even if only in whole ligands, so a solid may be favoured within a window too. Of several, the one that gains most for each of its atoms is named, though another may be more stable. Wherever growth passed those tests as self-limited, up to five cycles were also run with the precursor's dose 100 times as long, and likewise with that of any co-reactant with Al or Zn. The precursor's part of a deposit is its metal, and that co-reactant's is all the rest. Unless that part was then under 4.5 atoms a nm², or under 7.5 times the usual growth, whole runs followed with the dose 10 and 100 times as long, and one that swings gives its mean. A rise from one length to the next is steep if each usual dose's length adds over 0.15 atoms a nm², and over a quarter of the usual growth. Growth doesn't count as self-limited where that part passes 45 atoms a nm² (80 for the precursor on a metal, with a co-reactant of Si or B, or with one of Al or Zn where the precursor alone deposits under 0.15) with or after a steep rise, even if it then levels off. Where the hundredfold dose gave under 45, but over 13.5 and over 22.5 times the usual growth, a dose 1,000 times as long was run too, which counts only if its own rise is steep. All those runs start from the clean face, which a longer dose can poison sooner, so a rise can be missed. The amounts are given up to 400 °C, and not for the further runs. All four functionals put every checked deposition from a halide, a carbonyl or RuO4 too far uphill, by about half of its enthalpy's mean size, so a lack of growth, or etching, may be false even where they agree.", "doubt": "For this halide the functionals may err downhill. rev-vdW-DF2's enthalpy of 1/4 [CuCl]4(g) → Cu(s) + 1/2 Cl2(g) at 25 °C is 0.72 eV, 28% under ωB97M-V's 1.00 (which uses the metal's measured sublimation), and optB88-vdW's is near it. So their growth, above all by the precursor alone, may be false or begin too cold. In rev-vdW-DF2 CuCl's dose is over 10,000 times its vapour pressure at 50 °C, so it would probably just condense there. The model doesn't let it, so any growth there may be false. Growth counts as self-limited at 550 °C in rev-vdW-DF2; 500 to 600 °C in optB88-vdW, though it's unlimited at a lower temperature. Only thresholds tell the two apart, so it may still rise in step with the dose.", "rev-vdW-DF2": {"outcomes": {"50 to 450 °C": "no growth of Cu", "475 to 525 °C": "unlimited growth", "550 °C": "self-limited growth", "575 °C": "growth; the deposit rises steeply with a longer dose of [CuCl]3, to several layers", "600 to 650 °C": "unlimited growth"}, "°C": [100, 150, 200, 250, 300, 350, 400], "Cu in a cycle": [0, 0, 0, 0, 0, 0, 0.0068], "Cu from the precursor alone": [0, 0, 0, 0, 0, 0, 0.013], "at_400_°C_where_the_cycles_give_no_growth": {"left_on_each_nm2": {"Cl*": 7.6}, "most_limiting_step": "2 Cl* → Cl2(g), in the dose and purge of [CuCl]3. Its barrier on the bare face is 3.93 eV. Made ten times faster both ways, it raises the growth a few cycles later from 0.0068 to 0.033, the most of 8 tried that pile up no residue. Over the last 20 of 200 more cycles the mean growth is 0.033 with that haste, and 0.0068 without."}}, "r²SCAN+rVV10": {"outcomes": {"50 to 500 °C": "no growth of Cu", "525 to 650 °C": "unlimited growth"}, "°C": [100, 150, 200, 250, 300, 350, 400], "Cu in a cycle": [0, 0, 0, 0, 0, 0, 0], "Cu from the precursor alone": [0, 0, 0, 0, 0, 0, 0], "at_400_°C_where_the_cycles_give_no_growth": {"left_on_each_nm2": {"Cl*": 7.8}, "most_limiting_step": "None was found within a few cycles, but making CH3CH2OH* → CH3CH2O* + H* ten times faster both ways helps later. Over the last 20 of 200 more cycles the mean growth is 0.018 with that haste, and 0.0011 without. No other step was followed so long."}}, "optB88-vdW": {"outcomes": {"50 to 450 °C": "no growth of Cu", "475 °C": "unlimited growth", "500 to 600 °C": "self-limited growth", "625 to 650 °C": "unlimited growth"}, "°C": [100, 150, 200, 250, 300, 350, 400], "Cu in a cycle": [0, 0, 0, 0, 0, 0, 0.0058], "Cu from the precursor alone": [0, 0, 0, 0, 0, 0, 0], "at_400_°C_where_the_cycles_give_no_growth": {"left_on_each_nm2": {"Cl*": 7.6}, "most_limiting_step": "CH3CH2OH* + Cl* → CH3CH2O* + HCl*, in the dose and purge of CH3CH2OH. Its barrier on the bare face is 1.05 eV. Made ten times faster both ways, it raises the growth a few cycles later from 0.0058 to 0.042, the most of 8 tried that pile up no residue. Over the last 20 of 200 more cycles the mean growth is 0.042 with that haste, and 0.0058 without."}}, "RPBE": {"outcomes": {"50 to 650 °C": "no growth of Cu"}, "°C": [100, 150, 200, 250, 300, 350, 400], "Cu in a cycle": [0, 0, 0, 0, 0, 0, 0], "Cu from the precursor alone": [0, 0, 0, -0.013, 0, 0, 0], "at_400_°C_where_the_cycles_give_no_growth": {"left_on_each_nm2": {}, "most_limiting_step": "Cl* → Cl(g), in the dose and purge of [CuCl]3. Its barrier on the bare face is 2.82 eV. Made ten times faster both ways, it raises the growth a few cycles later from 1e-05 to 5.5e-05, the most of 10 tried that pile up no residue. Over the last 20 of 200 more cycles the mean growth is 5.5e-05 with that haste, and 1e-05 without."}}, "rev-vdW-DF2, if every adsorbate crowds every other": {"50 to 450 °C": "no growth of Cu", "475 to 525 °C": "unlimited growth", "550 °C": "self-limited growth", "575 °C": "growth; the deposit rises steeply with a longer dose of [CuCl]3, to several layers", "600 to 650 °C": "unlimited growth"}, "rev-vdW-DF2, if a metal atom can join or leave the film with one halogen, as at a kink": {"50 to 450 °C": "no growth of Cu", "475 to 525 °C": "unlimited growth", "550 °C": "self-limited growth", "575 °C": "growth; the deposit rises steeply with a longer dose of [CuCl]3, to several layers", "600 to 650 °C": "unlimited growth"}}, "one_simulated_cycle": {"about": "Cycle 7 of rev-vdW-DF2's simulation at 400 °C, on each nm². Only the largest amounts are given.", "doses": [{"dose": "[CuCl]3", "gases_given_off_less_taken_up": {"CuCl(g)": -0.095}, "left_after_its_purge": {"Cl*": 7.7}}, {"dose": "CH3CH2OH", "gases_given_off_less_taken_up": {"CuCl(g)": 0.09}, "left_after_its_purge": {"Cl*": 7.6}}]}, "simulated_window_up_to_400_°C": {"rev-vdW-DF2": "none", "r²SCAN+rVV10": "none", "optB88-vdW": "none", "RPBE": "none", "agreement": "No functional has one.", "rev-vdW-DF2, if every adsorbate crowds every other": "none", "rev-vdW-DF2, if a metal atom can join or leave the film with one halogen, as at a kink": "none"}}